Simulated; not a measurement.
{"formula": "Pr2Ru2O7", "space_group": "Fd-3m", "property": "altermagnetism and spin splitting", "method": {"name": "r²SCAN", "program": "our DFT code", "known_error": "Its classing of a given order agreed with a second analysis for all 137 antiferromagnets in our tests, so it is as sure as the calculated order and structure."}, "notes": ["These values belong to the calculated collinear order, which may well not be the real one, and another order would have others.", "The class leaves out the moments of the 4f electrons that are held in the core, and so holds only while those have no order of their own.", "The remaining notes are on the crystal's structure and ground state.", "Pr is calculated as trivalent, with its 4f electrons held in the core, so their moment and levels are left out. Its PAW file is pslibrary's, regenerated with an added f projector that was set by agreement with VASP.", "Pr's filled 4f level can really lie above the anions' bands, and narrow the gap greatly.", "r²SCAN can choose the wrong magnetic order, or give one to a crystal that really has none."], "caution": "Some of these results are doubtful; see the notes after them.", "structure": {"origin_choice": 2, "cell": {"a": 10.439}, "sites": [["Pr", "16c", 0, 0, 0], ["Ru", "16d", 0.5, 0.5, 0.5], ["O", "8a", 0.125, 0.125, 0.125], ["O", "48f", 0.4207, 0.125, 0.125]], "relaxed_in": "r²SCAN", "starting_structure": "a calculated one from the Materials Project"}, "values": {"is_altermagnet_without_4f_moments": false, "largest_spin_moment_within_a_sphere_without_4f_moments_μB": 1.18, "best_other_order_less_best_altermagnet_meV_per_magnetic_atom": -0.4}, "ground_state": {"method": "r²SCAN", "program": "our DFT code", "energy_above_hull_meV_per_atom": 12, "magnetic_order_without_4f_moments": "antiferromagnetic", "kind_of_order_is_decided_in_this_method": false}, "notes_on_the_results": {"notes": ["In the calculated order, spins are opposed in 2/3 of the Ru–Ru pairs at 3.69 Å. The real crystal's pattern can be another.", "It isn't an altermagnet, since a translation takes one spin's atoms to the other's, which makes the two spins' bands the same at every k-point. Of the orders that were searched, the best altermagnet lies within 1 meV per Ru of it, which is too close to rank. That compares the best order of each sort on the structure and k-points of the search's rougher runs, and so leaves out what each gains by relaxing. The two oppose about the same shares of the near pairs of spins, so a list of orders by those shares may show them as one.", "The remaining notes are on the crystal's structure and ground state.", "The magnetic order is undecided, since the states that were compared may fill their orbitals differently.", "In its magnetic order, a distortion shifts atoms by up to 0.02 Å, which is averaged out in the structure that is given.", "Without a U, the gap in r²SCAN of a compound with moments on an open d shell can be several times too narrow.", "The ground state leaves out spin–orbit coupling, which is strong on Ru, and can change or remove the moments, and with them the order and any gap."]}}